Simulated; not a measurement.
{"formula": "AgCuS", "space_group": "Cmcm", "property": "point defect", "of": {"defect": "Mg on Cu's site"}, "method": {"name": "r²SCAN supercell at one k-point, searched from several starting structures in PBEsol, corrected for its size, and set against HSE06's band edges", "program": "VASP 6.6.1, with our DFT code for the band edges and the permittivity, and pydefect 0.10.1 for the correction"}, "notes": ["Only the nearest neighbours are listed, so longer bonds may be left out.", "The remaining notes are on the crystal's structure and ground state.", "r²SCAN puts Cu's and Ag's filled d levels too high, so such a compound's gap is typically 0.6 to 1.1 eV too narrow, and can close."], "caution": "Some of these results are doubtful; see the notes after them.", "structure": {"cell": {"a": 3.93, "b": 6.767, "c": 8.273}, "sites": [["Ag", "4a", 0, 0, 0], ["Cu", "4c", 0, 0.4708, 0.25], ["S", "4c", 0, 0.8072, 0.25]], "relaxed_in": "r²SCAN", "starting_structure": "a measured one from the Crystallography Open Database"}, "values": {"stable_charges": null, "transition_levels": null, "formation_energy_with_fermi_level_at_valence_band_top_eV": null, "formation_energy_with_fermi_level_in_mid_gap_eV": null}, "ground_state": {"method": "r²SCAN", "program": "our DFT code", "energy_above_hull_meV_per_atom": 17, "magnetic_order": "none"}, "notes_on_the_results": {"notes": ["Charges from +1 to −1 were calculated, in a supercell of 48 atoms whose images lie 10.4 Å apart. There, at one mean-value k-point, away from Γ, VASP relaxed ten defect structures with PBEsol, and then, with r²SCAN, the best at each charge that the defect held. A relaxation stops, often at its first step in the second functional, once it is predicted to gain under 4 meV more in the first or 8 meV in the second, and that gain is counted. One that runs out of steps may have up to 50 meV left. The size correction (after Kumagai and Oba) uses a static permittivity of 11.0 to 13.0 by axis, from our DFT code's perturbation theory with r²SCAN. That functional gives this crystal a direct gap of only 0.43 eV, so the permittivity is a rough one, from a coarse k-mesh that avoids the points of high symmetry.", "The band edges are HSE06's, by our DFT code, 1.0 eV apart. Aligned by the mean electrostatic potential, HSE06's valence-band top lies 0.65 eV below r²SCAN's, and its conduction-band bottom 0.04 eV below r²SCAN's, whose gap is 0.42 eV with the supercell's settings. Unless it is said below, a deep level stays put while those edges move, so its depth changes by that edge's shift.", "The defect's levels aren't settled, since at a charge of +1, 0 and −1 the whole cell rearranged. Started from the same rearrangement, the perfect supercell gains nothing that matters in PBEsol, so the rearrangement is the defect's own, and reaches too far for this cell.", "The study goes on without counting those runs of the defect, so none of the numbers below is settled. That leaves no calculated state at a charge of 0 and −1, though one there may be stable. It may lie far lower, so any formation energy below may be far too high, and any charge beyond those that were calculated is a guess. As the Fermi level rises through the gap, the defect's charge goes from +1 to 0. (+1/0) isn't settled: at a charge of 0, a state that holds its electron may be missing. It isn't known whether the defect can turn negative.", "At a charge of +1, it has 3 S at 2.35 Å, where Cu had 3 S at 2.26 Å.", "Formation energy, not settled: 1.84 eV with the Fermi level in mid-gap (1.33 eV at the valence-band top and 2.16 eV or less at the conduction-band bottom), under the conditions of growth that favour the defect most, with chemical potentials, counted from the elements at 0 K, of −2.93 eV for Mg and −0.16 eV for Cu, in equilibrium with solid CuS from our own calculations and solid MgS from the Materials Project. These energies put the crystal 17 meV per atom above its competing phases of other formulas, which is within the functional's error, so it is taken as level with them, which narrows the chemical potentials' range or fixes them.", "At a charge of +1, 0 and −1 at least one starting structure didn't settle, or rearranged the whole cell, and is left out.", "These further numbers aren't settled. States at a charge of +1, 0 and −1 aren't counted, since the whole cell rearranged. If they are counted, then by r²SCAN's own states, at +1, 0 and −1, (+1/−1) lies 0.25 eV below the conduction-band bottom, the metastable (+1/0) lies 0.20 eV below the conduction-band bottom and the uncounted state at a charge of 0 misses being stable by 0.05 eV. A carrier in a wide orbital is counted from its band edge there, and moves with it from r²SCAN to HSE06. The energy of so spread an electron depends on the cell. At its one k-point, the perfect crystal's lowest empty level lies 0.34 eV above the conduction-band bottom. The formation energy in mid-gap is then 1.76 eV, under the conditions of growth that favour the defect most.", "Another form of this crystal is 1 meV per atom lower, so this one may be unstable to a distortion that this supercell can't hold.", "The remaining notes are on the crystal's structure and ground state.", "The crystal's relaxation began in space group Cmc2_1 with 6 atoms in the primitive cell, and ended within 0.03 Å of the higher symmetry of space group Cmcm."], "on_the_method": {"known_error": "Twenty donors' levels were 0.15 eV from measured ones on average, but the seven deeper than 0.1 eV were 0.4 off and the worst 1.4; formation energies were 0.5 eV off for Schottky and Frenkel pairs, nearly all in halides, and a like calculation of neutral oxygen vacancies was 0.8 eV off."}}, "run_times": {"this_property": ["Our DFT code, r²SCAN single point, 2 runs (6 atoms): 13 s (108 k-points) and 27 s (384 k-points) on 4 vCPUs (Intel Xeon).", "Our DFT code, HSE06 single point with band energies (6 atoms, 144 k-points, bands at 4 k-points): 51 s on 16 vCPUs (Intel Xeon).", "Our DFT code, r²SCAN single point with band energies (6 atoms, 180 k-points, bands at 4 k-points): 16 s on 4 vCPUs (Intel Xeon).", "Our DFT code, r²SCAN DFPT permittivity and Born charges with their ground state (6 atoms, 108 k-points): 10 min on 4 vCPUs (Intel Xeon).", "Our DFT code, r²SCAN DFPT Γ-point phonons with their ground state (6 atoms, 108 k-points): 4.6 min on 16 vCPUs (Intel Xeon).", "pydefect, finite-size charge corrections, 11 runs: 2 to 4 s each on 4 vCPUs (AMD EPYC), summing to 30 s.", "Its runs, timed or not, include those on the perfect crystal, and any on an element, but not those behind its hull of competing phases."]}}